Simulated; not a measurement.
{"formula": "TeO2", "space_group": "P4_12_12", "property": "the electronic and static permittivities, Born charges and optical vibrations at Γ", "method": {"name": "the dielectric response, starting from the crystal as relaxed in HSE06", "program": "our DFT code", "run_in": "HSE06", "as_run": ["Our DFT code calculated the response to a field and the vibrations at Γ by perturbation theory in HSE06, for the relaxed crystal. The force constants come from a coarser k-mesh than usual, and are corrected by the change that r²SCAN shows between the two."], "by_quantity": ["birefringence: HSE06, of the electrons alone, at long wavelengths; in size", "refractive index: HSE06, of the electrons alone, at long wavelengths"], "in_general": "Perturbation theory gives the electronic permittivity and, except in most magnets, the Born charges. Where it can't take the ground state's functional, another stands in. Harmonic vibrations give the ions' part. Against measurements, r²SCAN's electronic permittivity was typically 5% off (HSE06's 2%), at worst 31% high or 66% low, and the top frequency 3%. Across 120 crystals, r²SCAN's static permittivity was typically 4% off below 20, and 21% above. Our DFT code gives the electrons' response and force constants. A repeat uses VASP. Our own scripts take slopes where runs give only forces or Berry phases, impose symmetry and sum rules, find the modes, and apply Gonze and Lee's formulas."}, "notes": ["Our DFT code calculated the response to a field and the vibrations at Γ by perturbation theory in HSE06, for the relaxed crystal. The force constants come from a coarser k-mesh than usual, and are corrected by the change that r²SCAN shows between the two."], "structure": {"cell": {"a": 4.886, "c": 7.719}, "sites": [["Te", "4a", 0.036, 0.036, 0], ["O", "8b", 0.1436, 0.2634, 0.1825]], "relaxed_in": "HSE06", "starting_structure": "a measured one from the Crystallography Open Database"}, "values": {"electronic_permittivity": 4.55, "static_permittivity": 19.3, "refractive_index": 2.132, "birefringence": 0.119, "lowest_optical_vibration_at_Γ_in_cm⁻¹": 57, "highest_vibration_at_Γ_without_the_longitudinal_shift_in_cm⁻¹": 813, "highest_vibration_at_Γ_with_the_longitudinal_shift_in_cm⁻¹": 832}, "notes_on_the_results": {"notes": ["Electronic permittivity ε∞, with the ions held: 4.38 in the plane of a and b and 4.89 along c, with a mean of 4.55. Well below the gap and above the vibrations, the mean gives a refractive index of 2.132, and the birefringence is 0.119, with the higher index for a field along c.", "Born charges in e, as means over directions: Te +4.74 (principal values +2.98, +4.55 and +6.69), O −2.37 (principal values −4.43, −1.59 and −1.08).", "Static permittivity, with the ions free and the cell held: 17.7 in the plane of a and b and 22.6 along c, with a mean of 19.3. Of the 14.8 that the ions add to the mean, 3.74 comes from the vibration at 175 cm⁻¹ (kinetic energy 58% Te and 42% O), 3.64 from that at 79 cm⁻¹ (79% Te and 21% O) and 1.95 from that at 299 cm⁻¹ (90% O and 10% Te). The polar vibrations' mean frequency, weighted by what each adds and taken over inverse squares, is 134 cm⁻¹.", "Optical vibrations at Γ, without the longitudinal shift, run from 57 to 813 cm⁻¹, and number 33. The lowest one's kinetic energy is 57% Te and 43% O, and the highest one's 95% O. With the field that a long polar wave brings, the highest frequency in any direction is 832 cm⁻¹."]}, "run_times": {"this_calculation": ["Our DFT code, HSE06 DFPT Γ-point phonons with their ground state (12 atoms, 32 k-points): 8.0 min on 16 vCPUs (AMD EPYC).", "Our DFT code, r²SCAN DFPT Γ-point phonons with their ground state (12 atoms, 32 k-points): 88 s on 4 vCPUs (AMD EPYC).", "Our DFT code, r²SCAN DFPT Γ-point phonons with their ground state (12 atoms, 75 k-points): 51 s on 16 vCPUs (AMD EPYC).", "Our DFT code, HSE06 single point (12 atoms, 18 k-points): 10 s on 16 vCPUs (AMD EPYC).", "Our DFT code, HSE06 DFPT permittivity and Born charges with their ground state (12 atoms, 18 k-points, 4×4×4 k-mesh for the field's response in a reduced basis, 18-point k-mesh for the exact exchange in that response): 13 min on 16 vCPUs (AMD EPYC).", "Together these used 5.9 vCPU-hours."]}}